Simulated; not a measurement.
{"formula": "Cs3Ag2InF9", "space_group": "P-3m1", "property": "plasma frequency and Fermi velocity", "method": {"name": "r²SCAN", "program": "The DFT code and BoltzTraP2 26.3.1", "known_error": "In our tests on 28 metals, its plasma frequencies missed the measured ones by 13% in the median and were mostly too high, most of all in the magnets Fe and FeSn, at 1.7 and 2.6 times the measured."}, "notes": ["BoltzTraP2 interpolated the bands from 231 irreducible k-points. The sums over the Fermi surface are at 300 K, without spin–orbit coupling. The plasma frequency is Drude's, unscreened. All electrons are taken to have one mean free path λ, which isn't calculated. Correlations that make electrons heavier are left out.", "These are the figures of the magnetic order that is given, and can change much with that order.", "The remaining notes are on the crystal's structure and ground state.", "Without a U, r²SCAN can turn an insulating oxide or halide with moments into a metal.", "r²SCAN can give a metal moments that are too large, or that the real one lacks, and can choose the wrong order."], "caution": "The crystal's structure or ground state is in some doubt; see the notes after the results.", "values": {"plasma_frequency_eV": 0.76, "rms_fermi_velocity_1e5_m_per_s": 1.51, "resistivity_times_mean_free_path_1e-16_ohm_m2": 139, "lowest_plasma_frequency_eV": 0.52, "highest_plasma_frequency_eV": 0.85, "resistivity_times_mean_free_path_along_best_axis_1e-16_ohm_m2": 115, "resistivity_times_mean_free_path_along_worst_axis_1e-16_ohm_m2": 238, "spin_polarisation_of_current_percent": -100}, "structure": {"cell": {"a": 6.334, "c": 7.808}, "sites": [["Cs", "1a", 0, 0, 0], ["Cs", "2d", "1/3", "2/3", 0.3177], ["Ag", "2d", "1/3", "2/3", 0.8331], ["In", "1b", 0, 0, 0.5], ["F", "3e", 0.5, 0, 0], ["F", "6i", 0.156, 0.844, 0.6532]], "relaxed_in": "r²SCAN", "starting_structure": "a calculated one from the Alexandria database"}, "ground_state": {"method": "r²SCAN", "program": "dft", "energy_above_hull_meV_per_atom": 14, "magnetic_order": "ferromagnetic", "kind_of_order_is_decided_in_this_method": false}, "notes_on_the_results": {"notes": ["The plasma frequency is 0.85 eV in the ab plane and 0.52 along c, with a root mean square of 0.76.", "The resistivity times λ is 115 × 10⁻¹⁶ Ω m² in the ab plane and 238 along c, with a harmonic mean of 139.", "The mean plasma frequency is 0.00 eV for the majority spin and 0.76 eV for the minority spin, which add in squares. In these sums the two spins have 0.00 and 0.17 states per eV and atom. With one relaxation time, the current's spin polarisation is 100%, in favour of the minority spin.", "The remaining notes are on the crystal's structure and ground state.", "The magnetic order is undecided, since the lowest states are too close to rank with confidence.", "The Ag ions lie on a symmetry axis and, by a rough count from the net moment, may have their d level partly filled, and no run started from a Jahn–Teller distortion that alternates from ion to ion. So r²SCAN could have missed a gap that needs such a distortion, or an order of the orbitals or charges.", "The ground state's Fermi level lies about 0.2 eV below a gap of about 2.5 eV, with 1 hole between them for every 15 atoms."]}, "run_times": {"this_property": ["r²SCAN single point with band energies, 5 runs (15 atoms, 486 k-points, spin-polarised): from 30 s (bands at 38 k-points) to 81 s (bands at 320 k-points) on 16 vCPUs (Intel Xeon), summing to 4.1 min.", "BoltzTraP2, band interpolation and Boltzmann transport, 3 runs (15 atoms, 4 bands): from 3 s (38 irreducible k-points) to 4 s (101 irreducible k-points) on 4 vCPUs (AMD EPYC), summing to 10 s.", "Together these used 66 vCPU-minutes."]}}